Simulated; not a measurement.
{"formula": "Y2Au4Zn3In", "space_group": "P-4m2", "property": "electric field gradients and quadrupole couplings", "method": {"name": "r²SCAN", "program": "our DFT code", "known_error": "These runs use's own PAW data, which differ from the ground state's."}, "notes": ["The gradients are for atoms at rest. Vzz is the tensor's principal value of largest size. A coupling is the size of eQVzz/h, for the isotope's tabulated quadrupole moment Q (Stone, IAEA, INDC(NDS)-0833, 2021). A site's number counts its element's sites in the structure's order.", "Spin–orbit coupling is left out, which can move the gradients at and beside Au and In. In our tests it moved some heavy elements' by next to nothing, and Bi's in Bi₂Se₃ by over half."], "caution": "Some of these results are doubtful; see the notes after them.", "values": {"sites": {"Y": {"Vzz_1e21_V_per_m2": 4.63, "asymmetry": 0.11}, "Au1": {"Vzz_1e21_V_per_m2": -4.95, "asymmetry": 0.0, "Vzz_axis": "along c", "isotope": "197Au", "quadrupole_coupling_size_MHz": 65.5, "highest_NQR_line_MHz": 32.8}, "Au2": {"Vzz_1e21_V_per_m2": -4.55, "asymmetry": 0.0, "Vzz_axis": "along c", "isotope": "197Au", "quadrupole_coupling_size_MHz": 60.2, "highest_NQR_line_MHz": 30.1}, "Au3": {"Vzz_1e21_V_per_m2": -11.4, "asymmetry": 0.26, "Vzz_axis": "along c (towards a neighbouring Zn)", "isotope": "197Au", "quadrupole_coupling_size_MHz": 151, "highest_NQR_line_MHz": 76.4}, "Zn1": {"Vzz_1e21_V_per_m2": -2.71, "asymmetry": 0.0, "isotope": "67Zn", "quadrupole_coupling_size_MHz": 7.99, "highest_NQR_line_MHz": 2.4}, "Zn2": {"Vzz_1e21_V_per_m2": -3.62, "asymmetry": 0.03, "isotope": "67Zn", "quadrupole_coupling_size_MHz": 10.7, "highest_NQR_line_MHz": 3.2}, "In": {"Vzz_1e21_V_per_m2": -7.51, "asymmetry": 0.0, "isotope": "115In", "quadrupole_coupling_size_MHz": 140, "highest_NQR_line_MHz": 23.4}}}, "structure": {"cell": {"a": 4.164, "c": 11.564}, "sites": [["Y", "2g", 0, 0.5, 0.2409], ["Au", "1a", 0, 0, 0], ["Au", "1b", 0.5, 0.5, 0], ["Au", "2g", 0, 0.5, 0.6544], ["Zn", "1c", 0.5, 0.5, 0.5], ["Zn", "2g", 0, 0.5, 0.8681], ["In", "1d", 0, 0, 0.5]], "relaxed_in": "r²SCAN", "starting_structure": "a calculated one from the Alexandria database"}, "ground_state": {"method": "r²SCAN", "program": "our DFT code", "energy_above_hull_meV_per_atom": 73, "magnetic_order": "none"}, "repeats": [{"of": "a calculation of field gradients", "report": ["Electric field gradients at Au, by VASP in r²SCAN, for the crystal at rest. Vzz is the tensor's principal value of largest size, in 10²¹ V/m², and η its asymmetry. C_Q is the size of eQVzz/h, for ¹⁹⁷Au, which has spin 3/2 and Q = +547 mb. Every atom is held where it was in our DFT code's calculation of the field gradients.", "Au1: Vzz = −5.87 along c and η = 0, so ¹⁹⁷Au has C_Q = 77.7 MHz and its NQR line at 38.8 MHz. A coarser mesh of k-points changes it by 18%.", "Au2: Vzz = −5.48 along c and η = 0, so ¹⁹⁷Au has C_Q = 72.5 MHz and its NQR line at 36.2 MHz. A coarser mesh of k-points changes it by 18%.", "Au3: Vzz = −13.0 along c (towards a neighbouring Zn) and η = 0.30, so ¹⁹⁷Au has C_Q = 172 MHz and its NQR line at 87.4 MHz.", "Of these sites Au3 counts, since its gradient is the largest.", "Vzz at other sites: Y +4.62, Zn1 −2.17, Zn2 −3.50, In −6.56.", "Spin–orbit coupling is left out, which can move the gradients at and beside Au and In.", "The number of sites follows from the structure, which the repeat holds, so it isn't checked.", "In our repeats of about 150 crystals, VASP's gradients of over 10²¹ V/m² at Os to Hg differed in size from those of our DFT code by a median 19%, and were the larger four times in five."]}], "notes_on_the_results": {"notes": ["At Au1, a coarser mesh of k-points changes the gradient by 22%.", "At Au2, a coarser mesh of k-points changes the gradient by 23%.", "By Löwdin's projections in our DFT code, Au1's d orbitals hold 9.74 electrons, and dxy + dx²−y² − (dxz + dyz)/2 − dz² is +0.01, with z along the axis of Vzz; Au2's d orbitals hold 9.74 electrons, and dxy + dx²−y² − (dxz + dyz)/2 − dz² is +0.01, with z along the axis of Vzz; Au3's d orbitals hold 9.65 electrons, and dxy + dx²−y² − (dxz + dyz)/2 − dz² is 0.00, with z along the axis of Vzz. These counts move charge from anions to cations, so they compare only between sites with like neighbours, and to about 0.03 electron. A positive imbalance makes Vzz more positive, but uneven p orbitals, which aren't counted, often outweigh it.", "The gradient at Au1, Au2 and Au3 is less sure than the known error says. Those of linear gold(I) were 11 to 38% too small, and those of square-planar gold(III) up to 1.9 mm/s off, most of all where the measured one is near zero.", "At Y, Zn1, Zn2 and In, a coarser mesh of k-points may change the gradient by up to a quarter, or by 0.04 × 10²¹ V/m² where it is small."]}, "run_times": {"this_property": ["Our DFT code, r²SCAN single point with electric field gradients (10 atoms, 1,960 k-points): 3.5 min on 4 vCPUs (Intel Xeon).", "Our DFT code, r²SCAN single point with electric field gradients on a coarser k-mesh as a check (10 atoms, 968 k-points): 59 s on 4 vCPUs (Intel Xeon).", "Our DFT code, r²SCAN single point (10 atoms, 432 k-points): 51 s on 4 vCPUs (Intel Xeon).", "Together these used 21 vCPU-minutes."]}}